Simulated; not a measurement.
{"formula": "Ba4Pt", "space_group": "P2/m", "property": "magnetic moments under pressure", "method": {"name": "r²SCAN+rVV10, from cells of slightly less and more volume with the shape and atoms relaxed, at 0 K", "program": "dft", "known_error": "In our tests of r²SCAN on three strongly magnetic metals, the net moment's fall with pressure was within 12% of the measured one in two of them, but three times too small in YFe₂, and in 29 crystals whose d ln m/d ln V was 1 or more, another meta-GGA found no magnetic order in half, and typically differed by a factor of two in the rest."}, "notes": ["The values leave out spin–orbit coupling.", "The remaining notes are on the crystal's structure and ground state.", "r²SCAN+rVV10 can give a metal moments that are too large, or that the real one lacks, and can choose the wrong order."], "caution": "Some of these results are doubtful; see the notes after them.", "values": {"log_moment_slope_with_log_volume": null, "hydrostatic_bulk_modulus_GPa": null}, "structure": {"cell": {"a": 7.5, "b": 4.677, "c": 7.517, "beta": 96.96}, "sites": [["Ba", "2m", 0.2584, 0, 0.7129], ["Ba", "2n", 0.2209, 0.5, 0.1956], ["Pt", "1a", 0, 0, 0]], "relaxed_in": "r²SCAN+rVV10", "starting_structure": "a calculated one from the Open Quantum Materials Database"}, "ground_state": {"method": "r²SCAN+rVV10", "program": "dft", "energy_above_hull_meV_per_atom": 0, "magnetic_order": "ferromagnetic", "kind_of_order_is_decided_in_this_method": false}, "notes_on_the_results": {"notes": ["Under pressure the cell's shape doesn't follow smoothly, so the numbers that follow may be far off, and don't count as results. With 2% less and more volume (steps of 0.02 in ln V), and the shape and atoms relaxed, in the same magnetic order, the pressure changes by +0.23 and −0.21 GPa, which is a bulk modulus of 11.0 GPa. Each 1% of volume changes a by 0.33%, b by 0.15% and c by 0.44%, and the angles too. The integral of the spin density's size, which is 0.32 μB per atom, changes by +0.52% when squeezed and by −0.74% when stretched, so d ln m/d ln V is −0.32. The net moment changes by +0.008 and −0.010 μB per formula unit.", "Its elastic constants didn't settle whether the structure is mechanically stable, and these results are for it with its symmetry kept.", "The remaining notes are on the crystal's structure and ground state.", "The magnetic order is undecided, since no order with opposed spins was tried."]}, "run_times": {"this_property": ["r²SCAN+rVV10 relaxation in a fixed cell, 9 runs (5 atoms, 336 k-points, spin-polarised): from 33 s (1 step) to 64 s (4 steps) on 16 vCPUs (AMD EPYC), summing to 7.5 min."]}}